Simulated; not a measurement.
{"formula": "RuPd2In3", "space_group": "P4/mmm", "property": "relaxed structure and formation energy", "method": {"name": "r²SCAN", "program": "dft", "known_error": "On alloys and other crystals with few anions or none in our tests, it missed measured formation enthalpies by 0.05 eV per atom and volumes by 1.5% on average. Its competing phases and elements may have used any of our builds. Put on one zero, their energies agreed within 0.13 meV per atom in nine of ten, but about one magnetic run in fifty ended in another state."}, "notes": ["A learned potential took the relaxation's first steps, and DFT finished it. No distortion of lower symmetry was looked for, except any that an order of spins or orbitals brings, so the crystal may be unstable against one.", "The hull is built from a list of measured and predicted phases of these elements, in the same method. Most of those were relaxed by a learned potential and then loosely by DFT, which in a few left the potential's cell as it was.", "In our tests the cohesive energies of 22 transition metals missed by 0.4 eV per atom on average, and a compound carries its elements' errors in proportion.", "The states at the Fermi level are averaged over about 0.1 eV.", "A label such as In1 counts that element's sites, in the structure's order.", "The formation energy is relative to hcp Ru, fcc Pd (ferromagnetic in r²SCAN, unlike the real metal; the moments lower that metal by about 10 meV per Pd atom) and tetragonal In.", "Our list of phases has no other structure of this formula, so none was compared."], "structure": {"cell": {"a": 3.207, "c": 9.959}, "sites": [["Ru", "1a", 0, 0, 0], ["Pd", "2g", 0, 0, 0.3293], ["In", "1d", 0.5, 0.5, 0.5], ["In", "2h", 0.5, 0.5, 0.159]], "relaxed_in": "r²SCAN", "before_relaxation": {"source": "a calculated one from the Alexandria database", "space_group": "P4/mmm", "cell": {"a": 3.242, "c": 10.021}, "sites": [["Ru", "1a", 0, 0, 0], ["Pd", "2g", 0, 0, 0.33], ["In", "1d", 0.5, 0.5, 0.5], ["In", "2h", 0.5, 0.5, 0.1595]]}}, "values": {"formation_energy_eV_per_atom": -0.391, "energy_above_hull_meV_per_atom": 71, "cohesive_energy_eV_per_atom": 4.01, "band_gap_eV": 0.0, "states_at_fermi_level_per_eV_per_atom": 0.34, "unenhanced_sommerfeld_coefficient_mJ_per_K2_per_mol_of_atoms": 0.8, "density_g_per_cm3": 10.67, "volume_Å3_per_atom": 17.07, "magnetic_order": "none", "dimensions_of_bonding": 3, "is_polar": false, "nearest_neighbours_Å": {"Ru–In": 2.77, "Pd–In": 2.83}, "neighbours": {"Ru": "8 In at 2.77 Å, 4 Ru at 3.21 Å and 2 Pd at 3.28 Å", "Pd": "8 In at 2.83 Å, 4 Pd at 3.21 Å and 1 Ru at 3.28 Å", "In1": "8 Pd at 2.83 Å and 4 In at 3.21 Å", "In2": "4 Ru at 2.77 Å, 4 Pd at 2.83 Å and 5 In (1 at 3.17 and 4 at 3.21 Å)"}, "lowest_mixture_of_other_formulas": [{"formula": "Pd2In3", "space_group": "P-3m1", "share_of_atoms": 0.833, "formation_energy_eV_per_atom": -0.556, "structure_is_from": "the Materials Project"}, {"formula": "Ru", "share_of_atoms": 0.167}], "energy_above_that_mixture_meV_per_atom": 71}, "notes_on_the_results": {"notes": ["No lower state came from starting with parallel or opposed spins."]}, "run_times": {"relaxation_and_ground_state": ["The learned potential PET-MAD, first guess at the structure, which DFT may not use (6 atoms): 11 s on 4 vCPUs (AMD EPYC).", "r²SCAN single point, 12 runs: from 12 s (6 atoms, 324 k-points, light settings) to 57 s (12 atoms, 200 k-points, spin-polarised, light settings) on 4 vCPUs (Intel Xeon), summing to 5.2 min.", "r²SCAN relaxation (6 atoms, 384 k-points, 6 steps): 27 s on 4 vCPUs (Intel Xeon).", "r²SCAN relaxation (6 atoms, 864 k-points, 5 steps): 7 s on 16 vCPUs (Intel Xeon).", "r²SCAN single point with band energies (6 atoms, 432 k-points, bands at 211 k-points): 24 s on 4 vCPUs (Intel Xeon).", "Together these used 27 vCPU-minutes."]}}